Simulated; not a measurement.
{"material": "amorphous SiO₂/largely crystalline HfO₂ with an oxide layer of 50% Ge and 50% Mo", "family": "dipole layers between amorphous silica and largely crystalline hafnia", "design": {"dopant": "Mo", "codopant": "Ge", "share": 50}, "added_cations_1e14_per_cm2": {"Ge": 3.63, "Mo": 3.63}, "method": "Learned potentials made this structure. NEP89 quenched the two films, and PET-MAD relaxed them, and then, with every mass set to 25 u, melted the middle of the stack at 5000 K, held it at 3200 K for 4.5 ps, cooled it to 1400 K in 9 ps and then to 100 K, and relaxed it. r²SCAN at 500 eV (PAW, Γ point, dipole correction) then relaxed it for up to 12 steps, towards 0.12 eV/Å. Atoms tagged 0 stayed where the potentials put them, and those tagged 2 moved as one body. The undoped stacks' and crystalline oxides' values were calculated beforehand in the DFT code, with the same PAW files. A threshold shift is the vacuum step of a blank, which is the same stack with a layer of HfO₂, less this stack's.", "check_against_measurements": "This method missed its check: for six elements, differences between mean shifts were 0.32 V off, where 0.25 was allowed and predicting no change gives 0.44. That supports a large change's direction, and not its size. The other quantities are unchecked. No measured shift was compared for Ge. No measured shift was compared for Mo.", "limits": "There is no silicon channel, gate metal or fixed charge, and the layer was put at the interface by hand. The potentials have no explicit long-range electrostatics. PET-MAD's energies favour large dipoles more than r²SCAN's do, so it probably exaggerates differences between layers. The slab's free faces can set its gap. The melt's height is fixed by an assumed volume for each oxide, which the added thickness mostly repeats.", "note": "This is one small glass. Its step scatters from glass to glass by 0.6 to 1.2 V, depending on the layer, so only the mean of many is a prediction. A state's shares are as the DFT code divides it among the atoms, and another division would give other shares.", "zero_of_the_shifts": "The blank only adds HfO₂ to HfO₂, which should shift nothing, yet its vacuum step lies 0.26 ± 0.05 V from that of the stack with no layer, for an unknown cause. So the zero of these shifts is unsure by about that much, and those from the blank were mostly more negative than the measured ones.", "threshold_shift_of_all_cells_V": {"mean": -0.362, "standard_error": 0.067, "cells": 127, "mean_from_the_stack_with_no_layer": -0.097}, "r2SCAN": {"vacuum_step_hafnia_less_silica_eV": -2.324, "slab_gap_eV": 1.732, "highest_filled_state_shares": {"O": 0.93, "Si": 0.06, "Hf": 0.0, "Mo": 0.0, "Ge": 0.0}, "lowest_empty_state_shares": {"O": 0.39, "Si": 0.0, "Hf": 0.01, "Mo": 0.58, "Ge": 0.01}, "threshold_shift_V": 0.972, "largest_force_left_eV_per_angstrom": 0.094, "dopants": {"Ge": {"effective_coordination_number": 3.95, "oxygen_bond_angstrom": 1.756, "share_of_its_oxygens_on_Si": 0.38, "share_of_its_oxygens_on_Hf": 0.31}, "Mo": {"effective_coordination_number": 4.04, "oxygen_bond_angstrom": 1.781, "share_of_its_oxygens_on_Si": 0.06, "share_of_its_oxygens_on_Hf": 0.44}}, "Si_O_Si_bridges": 42, "oxygens_on_one_Si": 11, "O_O_bonds": 0}, "structure_from_the_learned_potentials": {"cell_angstrom": [10.5, 10.5, 30.0], "elements": "O O O O Si O O Si O Si O Si O O O O O Si Si O O Si Si Si O Si O O O Si O O O Si Si O O O Si O Si O O Si O Si O O Si O O O O O Si O O O O O O Si O Si Si O O O Si O O Si O O Hf O O O O O Hf O Hf Hf O O O Hf Hf O Hf Hf O O Hf Hf O O O O O O O O O Hf O O Hf Hf O O O O O O O Hf O O O Hf Hf Hf O Hf Hf O O O Hf O O O Hf O O O Hf O Hf O Hf O O O O O O O O O Mo O Ge O O Mo Mo O O Ge O Mo O Ge O O Ge O O O", "tags": "1110101011001110101010100111111101010000011100000000000110011100111100011122121222121121222221111111221212212122121121211121112222122112211121221111111111111111111111111111", "positions_angstrom": [[0.883, 8.057, 11.957], [7.758, 8.333, 9.764], [10.005, 2.252, 12.189], [5.884, 2.443, 5.607], [0.812, 1.638, 12.994], [0.564, 1.267, 5.522], [7.207, 2.221, 11.808], [8.22, 1.629, 8.407], [8.81, 6.097, 9.529], [3.762, 5.336, 10.697], [4.979, 0.571, 7.373], [3.121, 4.092, 7.79], [6.691, 10.209, 11.394], [0.645, 9.552, 9.845], [10.271, 5.677, 18.04], [8.508, 2.124, 5.368], [9.208, 9.524, 11.634], [9.2, 8.319, 5.985], [1.505, 8.389, 9.101], [8.0, 7.351, 5.379], [5.572, 1.184, 9.75], [5.835, 0.018, 8.626], [7.725, 9.002, 11.25], [1.862, 1.843, 8.885], [3.276, 1.653, 5.739], [4.383, 7.805, 9.18], [8.744, 1.493, 9.916], [3.264, 4.804, 9.234], [10.48, 5.592, 11.576], [1.132, 6.641, 11.223], [8.826, 3.836, 10.5], [1.028, 6.934, 9.627], [7.012, 6.582, 7.656], [9.016, 5.341, 10.944], [3.934, 6.487, 6.277], [3.034, 8.584, 9.607], [9.583, 1.3, 7.604], [5.411, 6.386, 5.583], [4.66, 1.943, 6.557], [0.157, 7.94, 5.335], [6.974, 6.236, 6.054], [1.011, 0.134, 12.364], [4.878, 3.05, 14.3], [8.726, 2.422, 11.24], [1.915, 0.639, 7.793], [9.534, 1.0, 6.001], [1.792, 3.168, 7.922], [2.84, 7.321, 5.418], [8.152, 7.243, 8.616], [7.395, 0.229, 8.219], [2.162, 9.77, 5.532], [4.149, 7.168, 7.719], [7.429, 4.682, 5.736], [3.195, 5.057, 6.502], [1.643, 8.293, 5.915], [4.711, 1.376, 12.188], [4.744, 6.614, 10.25], [9.048, 9.944, 5.734], [7.467, 2.858, 7.649], [7.995, 5.558, 12.176], [2.98, 0.918, 17.737], [6.046, 1.174, 11.319], [4.41, 3.12, 7.646], [1.981, 0.748, 6.148], [1.691, 10.472, 17.512], [1.928, 1.852, 10.388], [5.449, 9.007, 8.985], [2.56, 5.997, 11.556], [7.337, 3.072, 6.041], [9.196, 7.953, 7.588], [1.437, 8.235, 7.512], [0.32, 9.499, 11.465], [9.291, 8.461, 18.924], [0.422, 8.783, 20.902], [2.058, 0.493, 24.237], [0.306, 6.892, 24.661], [1.92, 3.438, 18.994], [2.062, 9.74, 22.652], [4.103, 0.472, 20.359], [5.559, 9.747, 22.649], [9.058, 0.494, 24.235], [5.559, 7.22, 22.85], [9.005, 4.787, 20.575], [5.558, 0.497, 24.233], [5.549, 2.8, 19.207], [2.342, 6.243, 19.232], [5.558, 1.97, 22.843], [3.542, 2.093, 19.294], [7.31, 8.334, 23.133], [7.309, 4.452, 24.606], [5.558, 5.747, 24.238], [0.31, 3.08, 23.135], [3.81, 4.451, 24.609], [0.288, 3.425, 20.991], [5.75, 4.398, 20.562], [8.871, 9.622, 20.439], [4.803, 5.908, 19.588], [3.768, 8.495, 21.005], [1.791, 9.15, 18.568], [7.71, 1.688, 17.278], [0.309, 4.45, 24.606], [9.059, 7.215, 22.84], [7.253, 8.487, 21.049], [7.312, 6.894, 24.66], [7.293, 5.646, 20.331], [7.31, 3.084, 23.132], [2.059, 7.213, 22.847], [8.989, 3.466, 19.086], [3.808, 8.332, 23.137], [7.506, 1.997, 19.193], [7.309, 9.702, 24.608], [0.307, 9.699, 24.603], [6.698, 4.283, 16.554], [2.059, 1.963, 22.845], [9.324, 1.018, 19.92], [1.68, 1.145, 20.072], [3.807, 6.892, 24.665], [0.196, 2.262, 19.059], [9.06, 1.966, 22.845], [9.108, 9.795, 15.902], [1.375, 4.933, 15.677], [1.853, 4.725, 20.543], [3.808, 3.083, 23.134], [6.327, 2.561, 15.601], [3.703, 3.57, 20.936], [2.233, 9.81, 20.568], [2.058, 5.743, 24.238], [5.558, 4.498, 22.651], [3.808, 1.643, 24.661], [3.81, 9.701, 24.61], [9.371, 1.245, 15.876], [7.308, 1.644, 24.658], [9.056, 9.743, 22.65], [5.345, 6.604, 17.017], [5.529, 9.444, 20.429], [9.06, 4.492, 22.649], [0.309, 1.641, 24.664], [0.149, 6.031, 20.546], [0.428, 7.392, 18.947], [0.28, 7.689, 16.525], [9.058, 5.746, 24.232], [7.369, 3.188, 21.057], [0.31, 8.329, 23.132], [2.061, 4.492, 22.653], [9.141, 4.99, 15.364], [7.01, 0.23, 19.979], [8.042, 7.05, 16.823], [0.273, 0.691, 17.698], [7.095, 8.019, 12.355], [5.316, 9.175, 18.383], [7.91, 1.965, 14.717], [6.59, 9.02, 15.75], [5.274, 9.62, 16.609], [2.754, 6.823, 16.846], [3.941, 2.825, 12.823], [2.212, 2.514, 13.033], [0.273, 1.508, 14.513], [10.408, 4.691, 16.483], [2.027, 8.093, 15.758], [1.64, 9.903, 15.976], [4.326, 4.137, 11.637], [9.104, 8.086, 15.864], [10.32, 2.917, 16.96], [3.948, 5.912, 18.001], [1.981, 7.597, 14.184], [7.75, 6.794, 13.367], [5.305, 0.875, 16.3], [9.117, 7.515, 14.205], [6.826, 5.959, 16.168], [3.894, 4.282, 17.572], [3.881, 8.837, 15.8], [6.531, 6.221, 14.471]]}, "structure_after_r2SCAN": {"cell_angstrom": [10.5, 10.5, 30.0], "elements": "O O O O Si O O Si O Si O Si O O O O O Si Si O O Si Si Si O Si O O O Si O O O Si Si O O O Si O Si O O Si O Si O O Si O O O O O Si O O O O O O Si O Si Si O O O Si O O Si O O Hf O O O O O Hf O Hf Hf O O O Hf Hf O Hf Hf O O Hf Hf O O O O O O O O O Hf O O Hf Hf O O O O O O O Hf O O O Hf Hf Hf O Hf Hf O O O Hf O O O Hf O O O Hf O Hf O Hf O O O O O O O O O Mo O Ge O O Mo Mo O O Ge O Mo O Ge O O Ge O O O", "tags": "1110101011001110101010100111111101010000011100000000000110011100111100011122121222121121222221111111221212212122121121211121112222122112211121221111111111111111111111111111", "positions_angstrom": [[0.807, 8.036, 11.915], [7.717, 8.332, 9.747], [9.939, 2.266, 12.179], [5.884, 2.443, 5.607], [0.712, 1.593, 12.974], [0.564, 1.267, 5.522], [7.148, 2.22, 11.788], [8.22, 1.629, 8.407], [8.799, 6.106, 9.542], [3.716, 5.34, 10.69], [4.979, 0.571, 7.373], [3.121, 4.092, 7.79], [6.63, 10.194, 11.422], [0.572, 9.52, 9.814], [10.065, 5.557, 17.84], [8.508, 2.124, 5.368], [9.129, 9.482, 11.649], [9.2, 8.319, 5.985], [1.47, 8.365, 9.096], [8.0, 7.351, 5.379], [5.559, 1.184, 9.748], [5.835, 0.018, 8.626], [7.648, 8.978, 11.239], [1.862, 1.843, 8.885], [3.276, 1.653, 5.739], [4.351, 7.806, 9.184], [8.717, 1.467, 9.923], [3.238, 4.815, 9.227], [10.422, 5.569, 11.582], [1.074, 6.613, 11.202], [8.782, 3.816, 10.456], [0.989, 6.903, 9.607], [7.012, 6.582, 7.656], [8.971, 5.312, 10.93], [3.934, 6.487, 6.277], [2.991, 8.561, 9.622], [9.583, 1.3, 7.604], [5.411, 6.386, 5.583], [4.66, 1.943, 6.557], [0.157, 7.94, 5.335], [6.974, 6.236, 6.054], [0.919, 0.113, 12.316], [4.712, 3.028, 14.272], [8.664, 2.418, 11.222], [1.915, 0.639, 7.793], [9.534, 1.0, 6.001], [1.792, 3.168, 7.922], [2.84, 7.321, 5.418], [8.152, 7.243, 8.616], [7.395, 0.229, 8.219], [2.162, 9.77, 5.532], [4.149, 7.168, 7.719], [7.429, 4.682, 5.736], [3.195, 5.057, 6.502], [1.643, 8.293, 5.915], [4.649, 1.356, 12.181], [4.706, 6.615, 10.264], [9.048, 9.944, 5.734], [7.467, 2.858, 7.649], [7.918, 5.478, 12.146], [2.717, 0.818, 17.618], [5.992, 1.162, 11.316], [4.41, 3.12, 7.646], [1.981, 0.748, 6.148], [1.437, 10.367, 17.386], [1.964, 1.841, 10.388], [5.41, 9.021, 9.005], [2.505, 5.986, 11.552], [7.337, 3.072, 6.041], [9.196, 7.953, 7.588], [1.437, 8.235, 7.512], [0.232, 9.469, 11.424], [9.013, 8.343, 18.807], [0.123, 8.682, 20.796], [1.747, 0.397, 24.122], [-0.005, 6.796, 24.546], [1.61, 3.336, 18.877], [1.751, 9.644, 22.538], [3.809, 0.359, 20.235], [5.248, 9.651, 22.534], [8.746, 0.398, 24.12], [5.248, 7.124, 22.735], [8.691, 4.664, 20.46], [5.247, 0.401, 24.119], [5.26, 2.679, 19.103], [2.057, 6.141, 19.137], [5.247, 1.874, 22.729], [3.246, 1.992, 19.179], [6.998, 8.238, 23.018], [6.998, 4.356, 24.491], [5.247, 5.65, 24.123], [-0.001, 2.984, 23.02], [3.499, 4.355, 24.495], [-0.021, 3.312, 20.886], [5.444, 4.28, 20.445], [8.57, 9.498, 20.314], [4.493, 5.819, 19.524], [3.465, 8.395, 20.896], [1.53, 9.051, 18.447], [7.448, 1.554, 17.189], [-0.003, 4.354, 24.491], [8.748, 7.119, 22.725], [6.95, 8.376, 20.939], [7.0, 6.798, 24.545], [6.98, 5.52, 20.206], [6.998, 2.988, 23.017], [1.747, 7.116, 22.732], [8.696, 3.353, 18.972], [3.496, 8.236, 23.022], [7.216, 1.876, 19.091], [6.998, 9.606, 24.493], [-0.004, 9.603, 24.489], [6.481, 4.186, 16.516], [1.748, 1.867, 22.73], [9.034, 0.897, 19.804], [1.403, 1.046, 19.962], [3.495, 6.796, 24.55], [-0.102, 2.15, 18.942], [8.749, 1.87, 22.731], [8.821, 9.71, 15.835], [1.073, 4.795, 15.429], [1.542, 4.615, 20.417], [3.497, 2.987, 23.02], [6.13, 2.457, 15.547], [3.394, 3.459, 20.825], [1.935, 9.706, 20.454], [1.747, 5.647, 24.124], [5.247, 4.402, 22.536], [3.497, 1.547, 24.546], [3.499, 9.605, 24.495], [9.15, 1.148, 15.762], [6.996, 1.548, 24.544], [8.745, 9.647, 22.535], [5.082, 6.461, 16.917], [5.229, 9.329, 20.301], [8.748, 4.396, 22.534], [-0.003, 1.545, 24.549], [-0.174, 5.904, 20.379], [0.152, 7.272, 18.792], [0.023, 7.642, 16.488], [8.747, 5.65, 24.118], [7.068, 3.075, 20.947], [-0.002, 8.233, 23.017], [1.75, 4.396, 22.539], [8.827, 4.884, 15.225], [6.718, 0.103, 19.86], [7.782, 6.95, 16.764], [0.022, 0.585, 17.586], [6.982, 7.96, 12.296], [5.028, 9.066, 18.257], [7.705, 1.902, 14.628], [6.337, 8.882, 15.65], [5.013, 9.502, 16.479], [2.463, 6.677, 16.749], [3.825, 2.792, 12.769], [2.114, 2.455, 13.057], [0.113, 1.41, 14.475], [10.138, 4.569, 16.291], [1.773, 7.976, 15.68], [1.394, 9.794, 15.854], [4.244, 4.113, 11.625], [8.84, 8.006, 15.821], [10.028, 2.814, 16.852], [3.689, 5.804, 17.91], [1.666, 7.44, 14.126], [7.587, 6.71, 13.304], [5.052, 0.756, 16.18], [8.934, 7.424, 14.179], [6.595, 5.847, 16.07], [3.619, 4.162, 17.521], [3.618, 8.702, 15.677], [6.322, 6.152, 14.376]]}, "run_times": ["melt and quench of 2 cells with the learned potential PET-MAD, 64 runs (172 atoms): 2,213 to 8,244 s each on 4 vCPUs (AMD EPYC, Intel Xeon).", "r²SCAN relaxation, 128 runs (172 atoms): 115 to 1,035 s each on 16 vCPUs (AMD EPYC, Intel Xeon).", "HSE06 single point, 4 runs (172 atoms): 483 to 725 s each on 16 vCPUs (AMD EPYC, Intel Xeon)."]}